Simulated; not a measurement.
{"formula": "CH6N2OS", "space_group": "P2_1/c", "property": "electric field gradients and quadrupole couplings", "method": {"name": "r²SCAN+rVV10", "program": "dft", "known_error": "In our tests on 74 crystals, 83 quadrupole couplings of various elements lay typically 10% from the measured ones, and within 25% four times in five, though small ones can be far off."}, "notes": ["The gradients are for atoms at rest. Vzz is the tensor's principal value of largest size. A coupling is the size of eQVzz/h, for the isotope's tabulated quadrupole moment Q (Stone, IAEA, INDC(NDS)-0833, 2021). A site's number counts its element's sites in the structure's order.", "Our tests had no ²H, and no ¹⁴N in a molecule. Where water or a CH₃, NH₃ or NH₄ group turns, a measured coupling is an average, and can be far smaller.", "The remaining notes are on the crystal's structure and ground state.", "In a crystal of molecules, the gap in r²SCAN+rVV10 was typically 35 to 45% narrower than by G₀W₀ in our tests."], "caution": "Some of these results are doubtful; see the notes after them.", "values": {"sites": {"C": {"Vzz_1e21_V_per_m2": 3.22, "asymmetry": 0.24}, "H1": {"Vzz_1e21_V_per_m2": 3.54, "asymmetry": 0.17, "isotope": "2H", "quadrupole_coupling_size_MHz": 0.245, "highest_NQR_line_MHz": 0.194}, "H2": {"Vzz_1e21_V_per_m2": 3.35, "asymmetry": 0.17, "isotope": "2H", "quadrupole_coupling_size_MHz": 0.231, "highest_NQR_line_MHz": 0.183}, "H3": {"Vzz_1e21_V_per_m2": 3.1, "asymmetry": 0.19, "isotope": "2H", "quadrupole_coupling_size_MHz": 0.214, "highest_NQR_line_MHz": 0.171}, "H4": {"Vzz_1e21_V_per_m2": 3.13, "asymmetry": 0.18, "isotope": "2H", "quadrupole_coupling_size_MHz": 0.217, "highest_NQR_line_MHz": 0.172}, "H5": {"Vzz_1e21_V_per_m2": 3.56, "asymmetry": 0.12, "isotope": "2H", "quadrupole_coupling_size_MHz": 0.246, "highest_NQR_line_MHz": 0.192}, "H6": {"Vzz_1e21_V_per_m2": 3.57, "asymmetry": 0.11, "isotope": "2H", "quadrupole_coupling_size_MHz": 0.247, "highest_NQR_line_MHz": 0.192}, "O": {"Vzz_1e21_V_per_m2": -13.6, "asymmetry": 0.82, "isotope": "17O", "quadrupole_coupling_size_MHz": 8.44, "highest_NQR_line_MHz": 2.3}, "N1": {"Vzz_1e21_V_per_m2": -7.15, "asymmetry": 0.38, "Vzz_axis": "at 88° to the line to its nearest atom, an H", "isotope": "14N", "quadrupole_coupling_size_MHz": 3.53, "highest_NQR_line_MHz": 2.99}, "N2": {"Vzz_1e21_V_per_m2": -6.88, "asymmetry": 0.38, "Vzz_axis": "at 87° to the line to its nearest atom, an H", "isotope": "14N", "quadrupole_coupling_size_MHz": 3.4, "highest_NQR_line_MHz": 2.87}, "S": {"Vzz_1e21_V_per_m2": 22.0, "asymmetry": 0.39, "isotope": "33S", "quadrupole_coupling_size_MHz": 36.9, "highest_NQR_line_MHz": 18.9}}}, "structure": {"cell": {"a": 5.945, "b": 8.855, "c": 7.856, "beta": 99.08}, "sites": [["C", "4e", 0.0514, 0.0952, 0.2146], ["H", "4e", 0.0552, 0.7177, 0.5024], ["H", "4e", 0.181, 0.5356, 0.1333], ["H", "4e", 0.233, 0.1645, 0.0298], ["H", "4e", 0.2912, 0.6305, 0.3256], ["H", "4e", 0.4382, 0.6141, 0.6369], ["H", "4e", 0.478, 0.2251, 0.4084], ["O", "4e", 0.4792, 0.6753, 0.5424], ["N", "4e", 0.0795, 0.1682, 0.0717], ["N", "4e", 0.1554, 0.5923, 0.2409], ["S", "4e", 0.2779, 0.0093, 0.3409]], "relaxed_in": "r²SCAN+rVV10", "starting_structure": "a calculated one from the Materials Project"}, "ground_state": {"method": "r²SCAN+rVV10", "program": "dft", "energy_above_hull_meV_per_atom": 33, "magnetic_order": "none"}, "notes_on_the_results": {"notes": ["By Löwdin's projections, N1's p orbital along the axis of Vzz holds 1.64 electrons, and the two across it 1.29 each on average; N2's p orbital along the axis of Vzz holds 1.63 electrons, and the two across it 1.29 each on average. These counts move charge from anions to cations, so they compare only between sites with like neighbours, and to about 0.03 electron. In our tests such counts followed large changes of a gradient, but not always those of about 10%.", "Where the asymmetry is near 1, Vzz's sign and axis say little."]}, "run_times": {"this_property": ["r²SCAN+rVV10 single point with electric field gradients (44 atoms, 112 k-points): 11 s on 16 vCPUs (AMD EPYC).", "r²SCAN+rVV10 single point (44 atoms, 112 k-points): 18 s on 16 vCPUs (AMD EPYC).", "Together these used 7.7 vCPU-minutes."]}}